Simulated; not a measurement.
{"formula": "SrCa2Sb2", "space_group": "P-3m1", "property": "band gap", "method": {"name": "HSE06, without phonons or spin–orbit coupling, but for the values that name the coupling", "program": "dft", "known_error": "In our tests on 150 semiconductors to which it gave 1 to 4 eV, HSE06 missed the measured gap by 0.3 eV on average, and was up to about 1 eV too narrow in ionic ones."}, "notes": ["The change that spin–orbit coupling makes to the gap is from HSE06 made self-consistent with it.", "In our tests on 16 gaps under 4 eV, HSE06 with the coupling was 0.2 eV narrower than measured on average, and it can be 1 eV narrower in an ionic crystal."], "values": {"band_gap_eV": 1.73, "gap_type": "indirect", "valence_top_at": "Γ", "conduction_bottom_at": "M", "least_direct_gap_eV": 2.42, "least_direct_gap_at": "Γ", "band_gap_with_spin_orbit_eV": 1.65, "least_direct_gap_with_spin_orbit_eV": 2.34}, "structure": {"cell": {"a": 5.117, "c": 7.925}, "sites": [["Sr", "1a", 0, 0, 0], ["Ca", "2d", "1/3", "2/3", 0.3538], ["Sb", "2d", "1/3", "2/3", 0.7624]], "relaxed_in": "r²SCAN+rVV10", "starting_structure": "a calculated one, made by putting other elements into a structure from the Materials Project or the Crystallography Open Database and relaxing it with the learned potential PET-OMat"}, "ground_state": {"method": "r²SCAN+rVV10", "program": "dft", "energy_above_hull_meV_per_atom": 0, "band_gap_eV": 1.49, "band_gap_with_spin_orbit_eV": 1.42, "magnetic_order": "none"}, "run_times": {"this_property": ["HSE06 single point with band energies (5 atoms, 108 k-points, bands at 2 k-points): 20 s on 16 vCPUs (AMD EPYC).", "HSE06 single point (5 atoms, 36 k-points): 6 s on 16 vCPUs (AMD EPYC).", "HSE06+SOC single point (5 atoms, 36 k-points): 28 s on 16 vCPUs (AMD EPYC).", "Together these used 14 vCPU-minutes."]}}